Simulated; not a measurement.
{"formula": "NH4NaMnP2O7·3H2O", "space_group": "Cc", "property": "surface energy and band edges", "of": {"face": "(0 0 1)", "terminations": ["H (out of HMn), with HO (out of HO2) at 0.21 Å, HO (out of H2O) at 0.61 Å, O (out of HO2) at 0.95 Å, H at 1.05 Å, Na (out of NaO) at 1.47 Å and H at 1.61 Å beneath it as cut", "O (out of NaO), with HO (out of HO2) at 0.47 Å, H (out of H2O) at 0.86 Å, P at 0.99 Å, O at 1.09 Å, O (out of HO2) at 1.29 Å, Mn (out of HMn) at 1.41 Å, H at 1.51 Å, NO at 1.65 Å, H at 1.77 Å, HO at 1.91 Å, P at 2.12 Å, O at 2.40 Å, H at 2.52 Å, NaO at 2.68 Å and H at 3.08 Å beneath it as cut"]}, "method": {"name": "r²SCAN+U (U = 1.7 eV on Mn) on a slab", "program": "dft"}, "notes": ["The cut isn't flat, but goes round some atoms.", "The slab's two sides differ, so its energy and stress are their means, and any pair of numbers is in the order of the terminations.", "With a U, the d or f electrons at a face may have several states, and no other was sought.", "The slab is bare and stoichiometric. A learned potential (PET-OMat) chose its cut.", "The remaining notes are on the crystal's structure and ground state.", "In our tests on oxides of divalent Mn or Ni, the gap in r²SCAN with a U was mostly too narrow, by up to 1.8 eV.", "r²SCAN+U can choose the wrong magnetic order, or give one to a crystal that really has none."], "caution": "Some of these results are doubtful; see the notes after them.", "values": {"mean_surface_energy_J_per_m2": null, "ionisation_energy_eV": null, "electron_affinity_eV": null}, "structure": {"cell": {"a": 10.067, "b": 16.268, "c": 5.575, "beta": 103.93}, "sites": [["Na", "4a", 0.0053, 0.0606, 0.0015], ["Mn", "4a", 0.0378, 0.2569, 0.7725], ["P", "4a", 0.3312, 0.3727, 0.9028], ["P", "4a", 0.3508, 0.2123, 0.6939], ["O", "4a", 0.1506, 0.1811, 0.0989], ["O", "4a", 0.1553, 0.0375, 0.7353], ["O", "4a", 0.1764, 0.3605, 0.8579], ["O", "4a", 0.1958, 0.2023, 0.5991], ["O", "4a", 0.3646, 0.4559, 0.8134], ["O", "4a", 0.3819, 0.3096, 0.7132], ["O", "4a", 0.405, 0.038, 0.2492], ["O", "4a", 0.403, 0.177, 0.9538], ["O", "4a", 0.4085, 0.3488, 0.1619], ["O", "4a", 0.4285, 0.1806, 0.5111], ["N", "4a", 0.1418, 0.4356, 0.3189], ["H", "4a", 0.0552, 0.4724, 0.2898], ["H", "4a", 0.1476, 0.4018, 0.4763], ["H", "4a", 0.1355, 0.3971, 0.1696], ["H", "4a", 0.1581, 0.0915, 0.6617], ["H", "4a", 0.1591, 0.1949, 0.2738], ["H", "4a", 0.2441, 0.1757, 0.08], ["H", "4a", 0.2279, 0.4728, 0.3381], ["H", "4a", 0.2429, 0.0119, 0.7349], ["H", "4a", 0.3958, 0.0691, 0.0966], ["H", "4a", 0.4133, 0.0831, 0.3698]], "relaxed_in": "r²SCAN+U (U = 1.7 eV on Mn)", "starting_structure": "a measured one from the Crystallography Open Database", "slab": {"atoms": 150, "thickness_A": 16.2, "surface_cell": {"a": 9.57, "b": 9.57, "gamma": 116.5}}}, "ground_state": {"method": "r²SCAN+U", "program": "dft", "energy_above_hull_meV_per_atom": 0, "magnetic_order": "antiferromagnetic"}, "notes_on_the_results": {"notes": ["As cut, the slab has an electric field inside, from a polar cut or from charge that passes between its sides, and it wasn't relaxed. Another termination of this face needn't have one. Such a field tilts a slab's levels, and makes its energy depend on its thickness. So its figures are unreliable, and none is given as a value.", "The cut breaks 4.9 Na–O (2.39 to 2.85 Å) and 3.7 Mn–O (2.15 to 2.23 Å) bonds per nm², besides 9.8 H···O (1.76 to 2.18 Å) hydrogen bonds, for the two new faces together."], "on_the_method": {"known_error": "None applies, since it gives no value."}}, "run_times": {"this_property": ["The learned potential PET-OMat, first guess at the structure, which DFT may not use (50 atoms): 18 s on 4 vCPUs (Intel Xeon).", "The learned potential PET-OMat, screening and relaxations of candidate slabs, 10 runs: from 7 s (at most 96 atoms) to 39 min (at most 200 atoms, 13 faces) on 16 vCPUs, summing to 87 min.", "r²SCAN+U relaxation in a fixed cell, 2 runs (6 k-points, spin-polarised, cell with vacuum, 10 steps): 89 s (100 atoms) and 2.9 min (150 atoms) on 16 vCPUs (AMD EPYC).", "r²SCAN+U single point, 20 runs (spin-polarised): from 16 s (50 atoms, 24 k-points) to 14 min (150 atoms, 36 k-points, cell with vacuum) on 16 vCPUs, summing to 75 min.", "r²SCAN+U single point, 3 runs (250 atoms, spin-polarised, cell with vacuum): from 17 min to 25 min (both of those: 36 k-points) on 32 vCPUs, summing to 62 min.", "r²SCAN+U single point with band energies, 3 runs (spin-polarised): from 17 s (50 atoms, 16 k-points, bands at 1 k-point) to 3.5 min (150 atoms, 8 k-points, bands at 22 k-points, cell with vacuum) on 16 vCPUs (AMD EPYC), summing to 4.2 min.", "HSE06 single point, 2 runs (spin-polarised): 57 s (50 atoms, 16 k-points) and 3.5 min (100 atoms, 6 k-points, cell with vacuum) on 16 vCPUs (AMD EPYC).", "Together these used 80 vCPU-hours.", "These runs were for 7 cuts of its faces together."]}}